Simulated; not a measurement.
{"formula": "Fe2Pd6Au", "space_group": "C2/m", "property": "magnetic moments under pressure", "method": {"name": "r²SCAN, from cells of slightly less and more volume with the shape and atoms relaxed, at 0 K", "program": "dft", "known_error": "In our tests of r²SCAN on three strongly magnetic metals, the net moment's fall with pressure was within 12% of the measured one in two of them, but three times too small in YFe₂, and in 29 crystals whose d ln m/d ln V was 1 or more, another meta-GGA found no magnetic order in half, and typically differed by a factor of two in the rest."}, "notes": ["The values leave out spin–orbit coupling.", "The remaining notes are on the crystal's structure and ground state.", "r²SCAN puts the magnetic metals Cr, Fe and Co too low in energy beside many of their compounds, so one that has been made can seem unstable, most of all where that element is among its competing phases.", "r²SCAN can give a metal moments that are too large, or that the real one lacks, and can choose the wrong order."], "structure": {"cell": {"a": 8.658, "b": 3.9, "c": 8.232, "beta": 107.27}, "sites": [["Fe", "4i", 0.3246, 0, 0.7681], ["Pd", "4i", 0.0023, 0, 0.3318], ["Pd", "4i", 0.3325, 0, 0.445], ["Pd", "4i", 0.3331, 0, 0.1127], ["Au", "2a", 0, 0, 0]], "relaxed_in": "r²SCAN", "starting_structure": "a calculated one from the Alexandria database"}, "values": {"log_moment_slope_with_log_volume": 0.11, "hydrostatic_bulk_modulus_GPa": 178}, "ground_state": {"method": "r²SCAN", "program": "dft", "energy_above_hull_meV_per_atom": 22, "magnetic_order": "ferromagnetic"}, "notes_on_the_results": {"notes": ["With 2% less and more volume (steps of 0.02 in ln V), and the shape and atoms relaxed, in the same magnetic order, the pressure changes by +3.75 and −3.37 GPa, which is a bulk modulus of 178 GPa. Each 1% of volume changes a by 0.32%, b by 0.32% and c by 0.33%, and the angles too.", "The integral of the spin density's size, which is 1.03 μB per atom, changes by −0.23% when squeezed and by +0.20% when stretched, so d ln m/d ln V is 0.11. The net moment changes by −0.019 and +0.017 μB per formula unit."]}, "run_times": {"this_property": ["r²SCAN relaxation in a fixed cell, 9 runs (9 atoms, 675 k-points, spin-polarised): from 20 s (2 steps) to 72 s (3 steps) on 16 vCPUs, summing to 7.3 min."]}}